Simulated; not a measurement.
{"formula": "Y2Pt6ZnB", "space_group": "R-3m", "property": "optical response and colour of a metal", "method": {"name": "r²SCAN", "program": "dft", "known_error": "In our tests on 21 metals, its reflectance near 633 nm missed the measured one by 4 percentage points in the median, but by 19 to 28 in copper, TiN and AuAl₂, and in an earlier test by 38 in VN."}, "notes": ["The spectrum is that of independent particles, without local fields or spin–orbit coupling. The free electrons' damping isn't calculated, but taken as 0.1 eV. The transitions between bands are smeared by 0.1 eV, and their lifetimes, which would smooth peaks and dips, are left out.", "A reflectance is a flat surface's at normal incidence, and the colour is that of its mirror reflection in daylight. They and ε are means over polarisations. The film is free-standing and has that mean ε, and the sunlight is AM1.5G. The sphere is far smaller than the wavelength, and a value for a range is a mean over photon energy.", "The lowest plasmon is taken as the first energy at which ε₁ rises through zero with an ε₂ under 2, or under 5 if that zero is sharp."], "structure": {"cell": {"a": 5.568, "c": 19.557}, "sites": [["Y", "6c", 0, 0, 0.2904], ["Pt", "18h", 0.1625, 0.8375, 0.1007], ["Zn", "3a", 0, 0, 0], ["B", "3b", 0, 0, 0.5]], "relaxed_in": "r²SCAN", "starting_structure": "a calculated one from the Alexandria database"}, "values": {"unscreened_plasma_energy_of_free_electrons_eV": 3.5, "least_unscreened_plasma_energy_over_polarisations_eV": 3.34, "polarisation_of_plasmon_and_onset": "along c", "lowest_plasmon_eV": null, "interband_onset_eV": null, "reflectance_percent": {"450 nm": 57, "550 nm": 53, "633 nm": 53, "650 nm": 52}, "permittivity_at_633_nm": {"ε1": 4.4, "ε2": 23}, "interband_ε2": {"0.5 eV": 38, "0.75 eV": 29, "1 eV": 25, "1.25 eV": 25, "1.5 eV": 24, "2 eV": 23, "3 eV": 13, "5 eV": 6.5}, "colour_CIELAB": {"L*": 78, "a*": 0, "b*": -4, "C*": 4}, "sunlight_absorbed_by_an_opaque_piece_percent": 45, "daylight_through_a_10_nm_film_percent": 20, "width_of_hyperbolic_range_eV": 0.0, "absorption_of_a_small_sphere_in_water_um2_per_um3": {"400 to 700 nm": 14, "700 to 1350 nm": 5.1}, "mean_interband_ε2_from_800_to_2500_nm": 27}, "ground_state": {"method": "r²SCAN", "program": "dft", "energy_above_hull_meV_per_atom": 53, "magnetic_order": "none"}, "notes_on_the_results": {"notes": ["The free electrons' plasma energy is 3.50 eV (3.3 across c and 3.8 along c). The plasmon is given for light polarised along c, where the crystal conducts best. That polarisation's ε₁ first rises through zero at 0.94 eV, but with an ε₂ of 19 that is too damped to count as a plasmon. That polarisation has no plasmon up to 24 eV.", "For light polarised along c, the ε₂ of the transitions between bands is already over 1 at 0.3 eV, the lowest energy that is looked at, so no onset is given.", "At 633 nm, by axis, ε is 2.8 + 27i across c and 7.5 + 15i along c. Depending on the polarisation, it reflects 57% across c and 44% along c, a contrast of 13 points.", "The absorption of a small sphere of it in water has no strong, clear peak between 0.5 and 5 eV, but rises to 59 μm² per μm³ by 5 eV. The sphere's plasmon needs ε₁ near −3.5 and a small ε₂.", "From 5.07 eV to 6.21 eV, ε₁ is negative for one polarisation and positive for another, and that is the widest of several such stretches. But to count as hyperbolic it has to be larger in size than ε₂ in both, and no such range is 0.05 eV wide. Within that stretch it comes nearest at 5.32 eV, where ε is 1.3 + 7.1i across c and −0.89 + 6.8i along c."]}, "run_times": {"this_property": ["r²SCAN single point with independent-particle optics (10 atoms, 432 k-points, 166 bands, k·p interpolation between the k-points): 3.2 min on 4 vCPUs (AMD EPYC)."]}}